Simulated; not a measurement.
{"formula": "CoRh5Ir4", "space_group": "P4/mmm", "property": "relaxed structure and formation energy", "method": {"name": "r²SCAN", "program": "our DFT code", "known_error": "On magnetic metals in our tests, it missed measured formation enthalpies by 0.08 eV per atom and volumes by 2% on average. Its competing phases and elements may have used any of our builds. Put on one zero, their energies agreed within 0.13 meV per atom in nine of ten, but about one magnetic run in fifty ended in another state."}, "notes": ["A learned potential took the relaxation's first steps, and DFT finished it. No distortion of lower symmetry was looked for, except any that an order of spins or orbitals brings, so the crystal may be unstable against one.", "The values with spin–orbit coupling rest on a further run, with no atom moved and the spins started along c. All the others leave it out. In our tests on six compounds, our DFT code and VASP differed by 0.01 eV per atom on average in the coupling's effect on the formation energy.", "The hull is built from a list of measured and predicted phases of these elements, in the same method. Most of those were relaxed by a learned potential and then loosely by DFT, which in a few left the potential's cell as it was.", "In our tests the cohesive energies of 22 transition metals missed by 0.4 eV per atom on average, and a compound carries its elements' errors in proportion.", "The states at the Fermi level are averaged over about 0.1 eV.", "A label such as Rh1 counts that element's sites, in the structure's order.", "The formation energy is relative to ferromagnetic fcc Co (lower in r²SCAN than its usual form), fcc Rh and fcc Ir.", "Our list of phases has no other structure of this formula, so none was compared.", "r²SCAN puts the magnetic metals Cr, Fe and Co too low in energy beside many of their compounds, so one that has been made can seem unstable, most of all where that element is among its competing phases. In our tests, the formation energies of CoSb, Co₂P, Zr₂Co, HfCo₂, FeGe, FeSi and Cr₃Si lay about 0.1 to 0.2 eV per atom above measured ones, but those of Pt's alloys with Cr or Fe (CrPt₃, FePt, FePt₃ and Fe₃Pt) lay about as far below.", "r²SCAN can give a metal moments that are too large, or that the real one lacks, and can choose the wrong order."], "structure": {"cell": {"a": 2.695, "c": 18.845}, "sites": [["Co", "1a", 0, 0, 0], ["Rh", "1d", 0.5, 0.5, 0.5], ["Rh", "2h", 0.5, 0.5, 0.0932], ["Rh", "2h", 0.5, 0.5, 0.2962], ["Ir", "2g", 0, 0, 0.1948], ["Ir", "2g", 0, 0, 0.3983]], "relaxed_in": "r²SCAN", "before_relaxation": {"source": "a calculated one from the Alexandria database", "space_group": "P4/mmm", "cell": {"a": 2.72, "c": 18.949}, "sites": [["Co", "1a", 0, 0, 0], ["Rh", "1d", 0.5, 0.5, 0.5], ["Rh", "2h", 0.5, 0.5, 0.0927], ["Rh", "2h", 0.5, 0.5, 0.2959], ["Ir", "2g", 0, 0, 0.1941], ["Ir", "2g", 0, 0, 0.3981]]}}, "values": {"formation_energy_eV_per_atom": 0.003, "energy_above_hull_meV_per_atom": 30, "cohesive_energy_eV_per_atom": 6.04, "band_gap_eV": 0.0, "states_at_fermi_level_per_eV_per_atom": 1.07, "unenhanced_sommerfeld_coefficient_mJ_per_K2_per_mol_of_atoms": 2.52, "density_g_per_cm3": 16.29, "volume_Å3_per_atom": 13.69, "magnetic_order": "antiferromagnetic", "kind_of_order_is_decided_in_this_method": true, "net_moment_μB_per_formula_unit": 0.0, "formation_energy_with_spin_orbit_eV_per_atom": -0.01, "band_gap_with_spin_orbit_eV": 0.0, "states_at_fermi_level_with_spin_orbit_per_eV_per_atom": 1.07, "dimensions_of_bonding": 3, "is_polar": false, "nearest_neighbours_Å": {"Co–Rh": 2.59, "Ir–Ir": 2.69, "Rh–Rh": 2.69}, "neighbours": {"Co": "8 Rh at 2.59 Å and 4 Co at 2.69 Å [cuboctahedron]", "Rh1": "4 Rh at 2.69 Å and 8 Ir at 2.70 Å [cuboctahedron]", "Rh2": "4 Co at 2.59 Å, 4 Rh at 2.69 Å and 4 Ir at 2.70 Å [cuboctahedron]", "Rh3": "4 Rh at 2.69 Å and 8 Ir (4 at 2.70 and 4 at 2.71 Å) [cuboctahedron]", "Ir1": "4 Ir at 2.69 Å and 8 Rh at 2.70 Å [cuboctahedron]", "Ir2": "4 Ir at 2.69 Å and 8 Rh (4 at 2.70 and 4 at 2.71 Å) [cuboctahedron]"}, "shortest_distances_of_other_pairs_Å": {"Co–Ir": 3.67}, "lowest_mixture_of_other_formulas": [{"formula": "Rh4Ir5", "space_group": "I4/mmm", "share_of_atoms": 0.579, "formation_energy_eV_per_atom": -0.028, "structure_is_from": "OQMD"}, {"formula": "Rh2Ir", "space_group": "Immm", "share_of_atoms": 0.236, "formation_energy_eV_per_atom": -0.025, "structure_is_from": "Alexandria"}, {"formula": "Co7Rh6", "space_group": "R-3m", "share_of_atoms": 0.186, "formation_energy_eV_per_atom": -0.029, "structure_is_from": "our own calculations"}], "energy_above_that_mixture_meV_per_atom": 30}, "run_times": {"relaxation_and_ground_state": ["The learned potential PET-OMat, first guess at the structure, which DFT may not use (10 atoms): 15 s on 4 vCPUs (AMD EPYC).", "Our DFT code, r²SCAN single point, 5 runs (10 atoms): from 14 s (400 k-points, light settings) to 34 s (512 k-points, spin-polarised, light settings) on 4 vCPUs (AMD EPYC), summing to 2.1 min.", "Our DFT code, r²SCAN single point, 11 runs (spin-polarised): from 12 s (20 atoms, 200 k-points, light settings) to 2.5 min (40 atoms, 168 k-points) on 16 vCPUs (AMD EPYC), summing to 9.9 min.", "Our DFT code, r²SCAN relaxation, 3 runs (spin-polarised): from 14 s (10 atoms, 288 k-points, 5 steps) to 2.5 min (40 atoms, 84 k-points, 6 steps) on 16 vCPUs (AMD EPYC), summing to 4.5 min.", "Our DFT code, r²SCAN single point with band energies (20 atoms, 338 k-points, bands at 134 k-points, spin-polarised): 48 s on 16 vCPUs (AMD EPYC).", "Our DFT code, r²SCAN single point with density of states (20 atoms, 121 k-points, 968-point k-mesh for the density of states, spin-polarised): 43 s on 16 vCPUs (Intel Xeon).", "Our DFT code, r²SCAN+SOC single point with density of states (20 atoms, 121 k-points, 968-point k-mesh for the density of states): 3.6 min on 16 vCPUs (AMD EPYC).", "Together these used 5.4 vCPU-hours."]}}